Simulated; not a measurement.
{"formula": "Tl3Sm2HoTe6", "space_group": "C2/m", "property": "Bader charges", "method": {"name": "r²SCAN+rVV10, with Bader's analysis of the density", "program": "our DFT code", "known_error": "In our tests on ten compounds of lanthanides with 4f in the core, our DFT code's charge on the lanthanide was 0.03 to 0.08 e higher than VASP's, and no other element's differed by more."}, "notes": ["A Bader charge is not an oxidation state: in a salt it's usually smaller, and in an alloy it also counts how the atoms share the space.", "Our own script averages the atoms' charges, and gives any maximum of the density on a bond between two like atoms of a non-metal or metalloid to those atoms.", "The values leave out spin–orbit coupling.", "The remaining notes are on the crystal's structure and ground state.", "Sm and Ho are calculated as trivalent, with their 4f electrons held in the core, so those moments and levels are left out. Their PAW files are pslibrary's, regenerated with an added f projector that was set by agreement with VASP.", "Sm's empty 4f level may really lie below the conduction band, and narrow the gap.", "Without spin–orbit coupling, a narrow gap in r²SCAN+rVV10 of a compound of Sb, Te, Hg or Tl can be too wide as well as too narrow.", "With spin–orbit coupling a gap in r²SCAN+rVV10 is usually too narrow, so it needn't be nearer the real one than the gap without.", "The ground state's values with spin–orbit coupling are our DFT code's without it, plus the changes that VASP finds in r²SCAN, since our DFT code can't add it with our PAW files that hold 4f electrons in the core."], "caution": "The crystal's structure or ground state is in some doubt; see the notes after the results.", "values": {"mean_charges_e": {"Tl": 0.5, "Sm": 1.74, "Ho": 1.77, "Te": -1.13}, "mean_basin_volumes_Å3": {"Tl": 31.9, "Sm": 20.1, "Ho": 17.6, "Te": 43.6}}, "structure": {"cell": {"a": 7.701, "b": 13.337, "c": 8.482, "beta": 107.61}, "sites": [["Tl", "2a", 0, 0, 0], ["Tl", "4g", 0, 0.3312, 0], ["Sm", "4h", 0, 0.1663, 0.5], ["Ho", "2d", 0, 0.5, 0.5], ["Te", "4i", 0.2459, 0, 0.7195], ["Te", "8j", 0.2362, 0.3363, 0.7176]], "relaxed_in": "r²SCAN+rVV10", "starting_structure": "a calculated one from the Alexandria database"}, "ground_state": {"method": "r²SCAN+rVV10", "program": "our DFT code", "energy_above_hull_meV_per_atom": 1, "magnetic_order_without_4f_moments": "none"}, "notes_on_the_results": {"notes": ["The remaining notes are on the crystal's structure and ground state.", "The ground state's band edges weren't searched for again with spin–orbit coupling, so its gap with that may be too wide."]}, "run_times": {"this_property": ["Our DFT code, r²SCAN+rVV10 single point with Bader charges (12 atoms, 100 k-points): 24 s on 16 vCPUs (Intel Xeon)."]}}